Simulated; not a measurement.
{"formula": "Zr3Rh4Ge2Si2", "space_group": "Immm", "property": "electric field gradients and quadrupole couplings", "method": {"name": "r²SCAN", "program": "dft", "known_error": "In our tests on 74 crystals, 83 quadrupole couplings of various elements lay typically 10% from the measured ones, and within 25% four times in five, though small ones can be far off."}, "notes": ["The gradients are for atoms at rest. Vzz is the tensor's principal value of largest size. A coupling is the size of eQVzz/h, for the isotope's tabulated quadrupole moment Q (Stone, IAEA, INDC(NDS)-0833, 2021). A site's number counts its element's sites in the structure's order.", "At Zr1, Zr2, Rh and Si, a coarser mesh of k-points may change the gradient by up to a quarter, or by 0.04 × 10²¹ V/m² where it is small."], "caution": "Some of these results are doubtful; see the notes after them.", "values": {"sites": {"Zr1": {"Vzz_1e21_V_per_m2": -3.35, "asymmetry": 0.77, "isotope": "91Zr", "quadrupole_coupling_size_MHz": 14.3, "highest_NQR_line_MHz": 3.92}, "Zr2": {"Vzz_1e21_V_per_m2": -2.68, "asymmetry": 0.55, "isotope": "91Zr", "quadrupole_coupling_size_MHz": 11.4, "highest_NQR_line_MHz": 3.25}, "Rh": {"Vzz_1e21_V_per_m2": -4.09, "asymmetry": 0.89}, "Ge": {"Vzz_1e21_V_per_m2": 8.87, "asymmetry": 0.45, "Vzz_axis": "along b (towards a neighbouring Ge)", "isotope": "73Ge", "quadrupole_coupling_size_MHz": 42.1, "highest_NQR_line_MHz": 6.89}, "Si": {"Vzz_1e21_V_per_m2": 1.45, "asymmetry": 0.88}}}, "structure": {"cell": {"a": 3.847, "b": 6.877, "c": 13.298}, "sites": [["Zr", "2a", 0, 0, 0], ["Zr", "4j", 0.5, 0, 0.3744], ["Rh", "8l", 0, 0.2976, 0.3231], ["Ge", "4h", 0, 0.1973, 0.5], ["Si", "4i", 0, 0, 0.2161]], "relaxed_in": "r²SCAN", "starting_structure": "a guess, made by putting other elements into another crystal's structure, and relaxing or resizing it with learned potentials"}, "ground_state": {"method": "r²SCAN", "program": "dft", "energy_above_hull_meV_per_atom": 0, "magnetic_order": "none"}, "notes_on_the_results": {"notes": ["By Löwdin's projections, Ge's p orbital along the axis of Vzz holds 0.93 electrons, and the two across it 1.09 each on average. These counts move charge from anions to cations, so they compare only between sites with like neighbours, and to about 0.03 electron. In our tests an imbalance of under 0.2 electron followed the gradient poorly.", "Where the asymmetry is near 1, Vzz's sign and axis say little."]}, "run_times": {"this_property": ["r²SCAN single point with electric field gradients (11 atoms, 1,080 k-points): 15 s on 16 vCPUs (AMD EPYC).", "r²SCAN single point with electric field gradients (11 atoms, 540 k-points): 27 s on 4 vCPUs (AMD EPYC).", "r²SCAN single point (11 atoms, 540 k-points): 44 s on 4 vCPUs (AMD EPYC).", "Together these used 8.7 vCPU-minutes."]}}